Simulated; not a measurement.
{"formula": "Ba2ZnSbS5", "space_group": "Cmc2_1", "property": "orbital make-up of the electronic states", "method": {"name": "r²SCAN+rVV10, with Löwdin's projections of the states", "program": "our DFT code", "known_error": "In our tests on 61 crystals, our DFT code and VASP agreed within 0.05 eV on a centre and 1 point on a share nine times in ten, but another choice of orbitals often changes a share by 10 to 60% of itself, and typically moves a centre by 0.1 eV, or by 0.3 for an early metal's d and 0.7 for a metal's p."}, "notes": ["Our DFT code projects the states on free atoms' orbitals, made orthogonal by Löwdin's method, and our own script averages over energy, so counts and shares are approximate.", "A shell's centre is the mean energy of the middle 80% of its filled states, over all its element's atoms, and its marks are the means around their 10% and 90% points. Its count includes its share of the bonds, so a formally empty shell has one too.", "In our tests against measurement (in arXiv:1505.05245 and arXiv:2007.11150), r²SCAN put the d states of Zn and Cd 1.6 to 3.2 eV too high.", "Energies are from the Fermi level, and states are counted down to −17 eV. A shell may have gaps between its marks, so its centre is a mean and needn't be a level. Weight in a distant band can pull a mark far out, and the centre too.", "Densities of states are of both spins, and are converged to about 5%, except beside narrow peaks and in dips. Those at the Fermi level are averaged over about 0.1 eV, so beside a steep edge they take in its tail.", "The rest of the states lies in shells that aren't named, such as most elements' outer s, or in no orbital, as between the atoms. Most metals' empty p shells aren't projected on, so their neighbours' counts and shares take in part of that weight.", "The empty d shell of Ba is projected on for the shares, and not for the counts.", "The d shell of Ba is wide enough to take in part of the neighbours' states, so its weight at the Fermi level can be too high.", "These states are calculated without spin–orbit coupling, which would split Ba 5p and Sb 5p."], "structure": {"cell": {"a": 4.092, "b": 18.042, "c": 12.346}, "sites": [["Ba", "4a", 0, 0.1079, 0], ["Ba", "4a", 0, 0.125, 0.3837], ["Zn", "4a", 0, 0.4393, 0.2451], ["Sb", "4a", 0, 0.214, 0.6714], ["S", "4a", 0, 0.0623, 0.6494], ["S", "4a", 0, 0.282, 0.033], ["S", "4a", 0, 0.3047, 0.3118], ["S", "4a", 0, 0.3518, 0.6894], ["S", "4a", 0, 0.5, 0.4053]], "relaxed_in": "r²SCAN+rVV10", "starting_structure": "a calculated one from the Alexandria database"}, "values": {"filled_shells": {"Ba 5p": {"electrons_per_atom": 6.0, "centre_eV": -12.31, "lower_mark_eV": -13.3, "upper_mark_eV": -11.2}, "Zn 3d": {"electrons_per_atom": 10.0, "centre_eV": -6.42, "lower_mark_eV": -6.6, "upper_mark_eV": -5.9}, "Sb 5s": {"electrons_per_atom": 1.7, "centre_eV": -9.24, "lower_mark_eV": -14.2, "upper_mark_eV": -1.9}, "Sb 5p": {"electrons_per_atom": 2.4, "centre_eV": null, "lower_mark_eV": null, "upper_mark_eV": -3.3}, "S 3p": {"electrons_per_atom": 5.1, "centre_eV": -2.34, "lower_mark_eV": -5.1, "upper_mark_eV": -1.0}}, "states_at_the_fermi_level_per_eV_per_atom": 0.31, "mean_states_per_eV_per_atom_in_ranges_from_the_fermi_level": {"−1.5 to 0 eV": 0.56, "−0.3 to 0 eV": 0.26, "0 to 0.3 eV": 0.31, "0 to 1.5 eV": 0.076}, "shares_at_the_fermi_level_percent": {"S 3p": 65, "Sb 5s": 22, "Ba 5d": 7, "Sb 5p": 1, "the rest": 4}, "states_at_the_fermi_level_per_eV_per_atom_of_its_element": {"Ba 5d": 0.098, "Zn 3d": 0.01, "Sb 5s": 0.62, "Sb 5p": 0.03, "S 3p": 0.36}}, "ground_state": {"method": "r²SCAN+rVV10", "program": "our DFT code", "energy_above_hull_meV_per_atom": 85, "magnetic_order": "none"}, "notes_on_the_results": {"notes": ["Part of Sb 5p lies far down, among the s bands, which pull its lower mark down to −13.1 eV, and can pull its centre too, which comes out at −5.76 eV, so neither is given as a value.", "Within 1.5 eV of the Fermi level the density of states, per eV and atom and averaged over about 0.1 eV, is highest (1.31) at −1.45 eV. It stays above half of that from −2.63 to −0.93 eV, which reaches beyond those 1.5 eV. Unaveraged, it is under 0.002, as in a gap or a very light band, from about +0.52 to +1.42 eV."]}, "run_times": {"this_property": ["Our DFT code, r²SCAN+rVV10 single point with density of states, 2 runs (18 atoms, 243 k-points, 1,734-point k-mesh for the density of states): 3.6 to 3.7 min each on 16 vCPUs (AMD EPYC).", "Of these, the runs added for the analysis of the shells (methods run: r²SCAN+rVV10) used 58 vCPU-minutes.", "Of these, the runs added for the analysis of the Fermi level (methods run: r²SCAN+rVV10) used 59 vCPU-minutes.", "A calculation may also rest on runs that weren't added for it."]}}